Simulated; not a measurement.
{"material": "amorphous As₁₉Te₅₉Se₂₂", "family": "selector and phase-change alloys", "design": {"base": "Te", "second": "Se", "second_percent": 22, "third": "As", "third_percent": 19, "fourth": null, "fourth_percent": 0}, "nominal_atomic_percent": {"As": 19.0, "Se": 22.0, "Te": 59.0}, "method": "One cell of this glass, which learned potentials quenched from the melt and DFT then relaxed. One cell's values scatter about the glass's. The melts were cooled under a load, which was chosen to bring six trial glasses near their measured densities. So fast a quench leaves more disorder than a real glass has, and the composition may really crystallise or unmix. VASP then calculated the cells in r²SCAN+rVV10 at one k-point, without spin. A cell counts as relaxed if no force is over 0.15 eV/Å. A learned potential proposes how the ions follow a strain or a field, and directions in which it slides are pinned. That can leave one cell's modulus a fifth too high. The moduli are Voigt's averages, an upper bound. Neighbours are counted within 0.4 Å of the sum of their covalent radii but not across four-membered rings, and their means are over the atoms. The mean bond length averages each kind of bond's median. The formation energy is from the elements' crystals and molecules, whose runs had their own cutoff and k-meshes, with no correction. The electrons' responses are plain r²SCAN's. The spectrum is of independent electrons on a finer mesh, with the empty bands raised by HSE06's shift. Tauc's line is fitted where α is 100,000 to 400,000 per cm. The index is at 1550 nm, from that spectrum alone. The index leaves out the defects' absorption, below the Tauc gap or under 0.25 eV in r²SCAN. A nearly gapless cell's index can be a fifth from the others'.", "check_against_measurements": {"summary": "Against measurements on chalcogenide films and glasses, this method's mean error, and its root-mean-square error in a change, were: density 3% low and 4% (32 cases, and 1 with no value); Young's modulus 14% low and 20% (32 cases); index 7% high and 11% (18 cases); dielectric constant κ 4% high and 24% (8 cases, and 2 with no value); Tauc gap 22% low and 29% (27 cases). Over amorphous materials of all sorts, they were 1% high and 2% for 50 bond lengths, and 1% high and 13% for 53 coordination numbers. Between like materials the Tauc gap did no better than predicting no change. There were too few cases to judge dielectric constant κ. No formation energy or thermal conductivity was compared.", "properties": {"density": {"bar": "met", "least_change_taken_as_resolved": "10%"}, "Young's modulus": {"bar": "missed, with an error in a change of 20%, against a bar of 13% and 44% for predicting no change", "least_change_taken_as_resolved": "22%"}, "refractive index": {"bar": "missed, with an error in a change of 11%, against a bar of 3.5% and 22% for predicting no change", "least_change_taken_as_resolved": "13%"}, "mean bond length": {"bar": "missed, with an error in a change of 2.7% among films, against a bar of 2% and 22% for predicting no change", "least_change_taken_as_resolved": "4%"}, "mean coordination number": {"bar": "missed, with an error in a change of 13% (15% among films), against a bar of 10% and 69% for predicting no change", "least_change_taken_as_resolved": "17%"}}, "failed": {"Tauc gap, between like materials": "an error in a change of 29%, against a bar of 9% and 24% for predicting no change"}}, "atoms_in_the_cell": {"As": 20, "Se": 23, "Te": 61}, "density_g_per_cm3": 5.231, "youngs_modulus_gpa": 17.134, "mean_coordination": 2.231, "mean_bond_length_angstrom": 2.64, "formation_energy_ev_per_atom": 0.084, "bulk_modulus_gpa": 12.561, "shear_modulus_gpa": 6.731, "failures": [], "structure_from_the_learned_potential": {"cubic_cell_side_angstrom": 15.041, "positions_angstrom": {"As": [[14.119, 6.059, 1.414], [11.855, 8.787, 1.576], [1.38, 3.702, 1.35], [6.731, 9.905, 7.804], [8.72, 10.706, 9.122], [4.415, 5.863, 1.567], [8.097, 12.208, 5.982], [1.691, 8.692, 1.485], [1.596, 12.048, 11.481], [5.102, 4.429, 12.766], [9.593, 14.976, 4.172], [10.039, 0.024, 14.176], [3.51, 4.725, 9.903], [13.128, 0.761, 3.98], [5.475, 6.287, 7.238], [13.248, 0.138, 8.058], [13.471, 13.878, 12.67], [12.442, 6.153, 8.551], [12.709, 1.56, 12.864], [9.046, 3.482, 5.498]], "Se": [[2.978, 14.093, 11.474], [4.203, 3.959, 0.158], [5.035, 7.742, 5.461], [0.633, 5.357, 14.773], [14.358, 3.896, 2.63], [11.55, 14.326, 2.926], [9.34, 3.587, 13.052], [11.669, 1.64, 15.007], [2.575, 5.458, 2.991], [5.889, 4.683, 10.147], [3.276, 6.552, 8.286], [13.153, 10.21, 0.089], [0.161, 12.332, 13.417], [11.338, 13.126, 14.769], [3.815, 2.309, 12.098], [12.418, 9.675, 8.594], [10.734, 0.543, 11.837], [6.879, 7.701, 8.698], [3.265, 5.948, 12.022], [8.078, 9.83, 5.775], [10.102, 8.174, 0.071], [14.811, 0.106, 11.069], [14.822, 6.026, 8.819]], "Te": [[6.864, 2.035, 5.656], [0.516, 1.547, 14.471], [2.922, 2.195, 3.749], [5.559, 14.065, 1.659], [10.374, 10.687, 2.679], [1.087, 9.856, 7.259], [4.599, 13.883, 13.411], [0.089, 7.442, 10.97], [2.211, 14.6, 4.022], [11.867, 10.589, 5.172], [10.868, 4.772, 2.778], [10.959, 1.918, 6.506], [12.562, 7.194, 11.957], [3.511, 8.668, 10.509], [7.226, 2.126, 13.193], [4.591, 14.345, 7.935], [3.124, 10.36, 12.761], [3.773, 8.013, 0.015], [9.801, 7.028, 3.861], [11.151, 4.089, 9.835], [14.517, 8.674, 4.114], [14.479, 2.514, 8.52], [3.981, 11.359, 4.914], [13.992, 14.141, 5.825], [10.642, 12.741, 6.427], [11.785, 12.72, 10.881], [14.755, 3.729, 6.066], [0.078, 13.59, 9.042], [7.122, 6.532, 2.821], [14.881, 8.472, 14.541], [1.828, 11.309, 1.575], [9.766, 11.726, 13.168], [8.958, 1.443, 2.093], [3.117, 3.102, 6.491], [8.121, 12.874, 3.42], [7.536, 2.433, 9.12], [14.705, 11.339, 3.396], [8.771, 4.79, 7.712], [7.947, 5.14, 0.592], [10.133, 8.521, 8.895], [6.372, 2.118, 2.888], [2.195, 8.291, 5.145], [7.571, 10.217, 11.426], [9.046, 5.648, 11.587], [3.253, 10.783, 8.652], [12.982, 4.3, 12.033], [7.119, 0.192, 11.102], [11.794, 5.468, 0.254], [13.28, 10.328, 10.904], [8.47, 10.213, 0.213], [9.44, 0.412, 8.248], [5.851, 12.281, 10.806], [5.76, 10.243, 3.195], [12.405, 5.306, 6.067], [5.081, 11.43, 0.752], [3.146, 0.018, 0.507], [5.0, 14.007, 5.22], [14.905, 14.816, 2.292], [7.014, 6.742, 13.572], [1.407, 3.024, 12.321], [2.268, 0.902, 7.867]]}}, "structure_relaxed_by_dft": {"cubic_cell_side_angstrom": 15.216, "positions_angstrom": {"As": [[14.013, 5.975, 1.442], [12.025, 8.793, 1.758], [1.173, 3.715, 1.239], [6.797, 9.97, 7.84], [8.687, 10.682, 9.35], [4.323, 6.049, 1.58], [8.298, 12.272, 6.074], [1.683, 8.776, 1.518], [1.625, 12.344, 11.642], [4.942, 4.445, 13.138], [9.852, 15.017, 4.283], [10.269, 0.158, 14.236], [3.581, 4.773, 10.065], [13.353, 0.817, 3.836], [5.388, 6.414, 7.459], [13.419, 0.183, 7.94], [13.63, 13.989, 12.637], [12.555, 6.186, 8.918], [13.05, 1.615, 13.053], [9.212, 3.522, 5.458]], "Se": [[2.734, 14.488, 12.028], [4.012, 4.086, 0.152], [4.933, 8.068, 5.775], [0.399, 5.453, 14.917], [14.386, 3.853, 2.598], [11.821, 14.383, 2.983], [8.787, 3.194, 13.399], [12.101, 1.473, 15.208], [2.437, 5.712, 2.944], [5.985, 4.858, 10.237], [3.18, 6.63, 8.492], [13.259, 10.303, 0.31], [15.144, 12.265, 13.41], [11.356, 13.319, 14.831], [3.754, 2.39, 12.303], [12.317, 9.741, 8.865], [11.053, 0.679, 11.911], [6.805, 7.804, 8.873], [3.32, 5.994, 12.193], [8.369, 9.87, 5.947], [10.213, 8.268, 0.222], [15.169, 15.101, 11.001], [14.952, 6.091, 9.148]], "Te": [[7.095, 1.96, 5.436], [0.505, 1.661, 14.57], [3.032, 2.453, 3.661], [5.753, 14.118, 1.813], [10.679, 10.795, 2.856], [1.162, 10.121, 7.052], [4.809, 14.06, 13.491], [15.138, 7.586, 11.303], [2.423, 14.982, 3.847], [12.306, 10.901, 5.226], [10.774, 4.63, 2.832], [11.069, 1.881, 6.445], [12.625, 7.28, 12.343], [3.316, 8.795, 10.626], [6.88, 1.388, 12.977], [4.982, 14.89, 7.845], [3.275, 10.694, 12.788], [3.692, 8.115, 15.144], [10.008, 7.036, 3.935], [11.444, 3.988, 10.162], [14.752, 8.891, 4.018], [14.701, 2.462, 8.683], [4.034, 11.603, 4.932], [14.633, 14.803, 5.75], [10.787, 12.931, 6.56], [11.987, 12.906, 10.919], [14.932, 3.961, 6.411], [15.176, 13.663, 8.902], [7.364, 6.819, 2.916], [14.986, 8.604, 14.796], [1.842, 11.39, 1.34], [9.645, 11.887, 13.428], [9.316, 1.243, 2.089], [3.04, 3.307, 6.393], [8.339, 12.959, 3.493], [7.446, 2.765, 9.088], [15.083, 11.552, 3.371], [8.797, 4.752, 7.729], [7.759, 5.274, 0.694], [10.133, 8.499, 9.286], [6.712, 2.112, 2.671], [2.324, 8.259, 5.172], [7.305, 10.468, 11.601], [9.038, 5.376, 12.073], [3.239, 10.795, 8.668], [13.162, 4.382, 12.331], [8.001, 14.784, 11.028], [11.69, 5.323, 0.309], [13.377, 10.415, 11.113], [8.69, 10.371, 0.353], [9.377, 0.502, 8.136], [6.125, 12.794, 10.589], [5.863, 10.316, 3.361], [12.469, 5.437, 6.415], [5.21, 11.446, 0.916], [3.438, 15.048, 0.535], [5.187, 14.18, 5.137], [15.199, 15.008, 2.21], [7.264, 6.944, 13.733], [1.291, 3.049, 12.322], [2.529, 1.011, 7.811]]}}, "run_times": ["melt and quench on a learned NEP in LAMMPS, and an anneal on PET-MAD-S 1.6, 6 runs (96 to 104 atoms): 662 to 1,360 s each on 4 vCPUs (AMD EPYC, Intel Xeon).", "r²SCAN+rVV10 relaxation in VASP, 6 runs (96 to 104 atoms): 973 to 2,459 s each on 16 vCPUs (AMD EPYC, Intel Xeon).", "r²SCAN response to a field in VASP, with no result, 2 runs: 77 to 7,388 s each on 16 vCPUs (AMD EPYC, Intel Xeon).", "r²SCAN+rVV10 elastic constants in VASP, 6 runs (96 to 104 atoms): 1,329 to 1,627 s each on 16 vCPUs (AMD EPYC).", "HSE06 levels in VASP, 4 runs (96 to 104 atoms): 134 to 234 s each on 16 vCPUs (AMD EPYC).", "r²SCAN optical spectrum in VASP, 4 runs (96 to 104 atoms): 464 to 785 s each on 16 vCPUs (AMD EPYC, Intel Xeon).", "r²SCAN response to a field in VASP, 2 runs (104 atoms): 4,182 to 5,688 s each on 16 vCPUs (AMD EPYC, Intel Xeon).", "r²SCAN+rVV10 force constants in VASP (104 atoms): 564 s on 16 vCPUs (Intel Xeon)."]}